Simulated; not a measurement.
{"material": "amorphous Lu₀.₆Hf₀.₄O₁.₇ on GaN", "family": "amorphous insulators on GaN and silicon carbide", "design": {"channel": "GaN", "host": "Lu", "guest": "Hf", "share": 0.4, "nitrogen": 0}, "what": "one periodic stack of amorphous Lu₀.₆Hf₀.₄O₁.₇ and GaN(0001), with two interfaces", "formula": "Ga120Hf16Lu24H18N120O77", "method": "Quenched from the melt with the learned potential PET-MAD, and partly relaxed in r²SCAN with the channel's inner planes held. The barriers use this stack's line-up, HSE06 edges for the channel, and dielectric-dependent PBE0 edges for the vibrating glass. The channel is two mirrored halves, whose backs are capped with hydrogen and face each other across a gap.", "check_against_measurements": {"summary": "Barriers for holes were compared with 18 photoemission values from three groups, mostly of simple oxides on GaN. A change of insulator within one group's values was 0.63 eV off, against 1.03 eV for predicting no change, but among the metal oxides alone it was hardly better than predicting no change. Barriers for electrons failed the same check (1.6 eV off, no better than no change), and oxynitrides, the interface's own dipole and the other properties are unchecked.", "properties": {"barrier for holes": {"bar": "missed, with an error in a change of 0.63 eV, where 0.5 was allowed and predicting no change gives 1.03", "least_change_taken_as_resolved": "0.65 eV"}}, "failed": {"barrier for electrons": "an error in a change of 1.63 eV, against a bar of 0.50 and 1.60 for predicting no change"}}, "known_limit": "Against 12 measured cases on GaN and SiC, ten of this method's conduction edges were within about 0.8 eV, as often high as low. MgO's was about 3 eV too low, and that of an oxide of Al and Ti 1.5 eV too high. So a change in the barrier for electrons between insulators was no better than predicting none.", "caveats": ["By our own rule, a cell is partly crystallised if its cations' strongest Bragg peak is over half a perfect crystal's. Glassy ones have 0.15 to 0.4 of it, and some lie between.", "The hybrid's gaps of these glasses can miss those of real films by about 2 eV either way. Silica's is 9.9 eV against a measured 8.9 (Afanas'ev and Stesmans, 2000), and MgO's barriers on GaN are 2.3 eV for holes and 0.1 for electrons, against a measured 1.2 and 2.8 (Supardan and colleagues, 2019)."], "quench_ps": 13.8, "partly_crystallised": false, "strongest_bragg_peak_of_the_cations": 0.248, "barriers_ev": {"electrons": 2.016, "holes": 0.832}, "r2scan_gap_at_one_k_point_ev": 2.291, "largest_force_left_ev_angstrom": 0.093, "structure_from_learned_potential": {"lattice_angstrom": [[9.567, 5.524, 0.0], [-9.567, 5.524, 0.0], [0.0, 0.0, 47.605]], "sites_fractional": [["Ga", 0.9929, 0.4873, 0.5896], ["Ga", 0.167, 0.8318, 0.5898], ["Ga", 0.0026, 0.992, 0.5884], ["Ga", 0.17, 0.3317, 0.5877], ["Ga", 0.3341, 0.6663, 0.5893], ["Ga", 0.3355, 0.1651, 0.5889], ["Ga", 0.5028, 0.4969, 0.588], ["Ga", 0.6705, 0.8321, 0.5893], ["Ga", 0.5016, 0.9936, 0.5882], ["Ga", 0.6665, 0.3291, 0.5907], ["Ga", 0.843, 0.6664, 0.5909], ["Ga", 0.8338, 0.1624, 0.5878], ["N", 0.1621, 0.6608, 0.5773], ["N", 0.3336, 0.9964, 0.576], ["N", 0.1682, 0.1629, 0.5756], ["N", 0.3368, 0.5, 0.5758], ["N", 0.502, 0.8273, 0.5751], ["N", 0.5029, 0.3307, 0.5756], ["N", 0.6726, 0.6642, 0.5768], ["N", 0.8372, 0.9974, 0.5756], ["N", 0.6673, 0.1645, 0.576], ["N", 0.8314, 0.4953, 0.5766], ["N", 0.0031, 0.829, 0.575], ["N", 0.0015, 0.3291, 0.5751], ["Ga", 0.1658, 0.666, 0.5354], ["Ga", 0.3329, 0.9992, 0.5349], ["Ga", 0.1668, 0.1659, 0.5346], ["Ga", 0.334, 0.5005, 0.5346], ["Ga", 0.5004, 0.8322, 0.5345], ["Ga", 0.5007, 0.3328, 0.5347], ["Ga", 0.6681, 0.6667, 0.5353], ["Ga", 0.8338, 0.9995, 0.5346], ["Ga", 0.6666, 0.1668, 0.5348], ["Ga", 0.8328, 0.4996, 0.5353], ["Ga", 0.0003, 0.8324, 0.5344], ["Ga", 0.0003, 0.3332, 0.5344], ["N", 0.0, 0.5, 0.5214], ["N", 0.1667, 0.8333, 0.5214], ["N", 0.0, 0.0, 0.5214], ["N", 0.1667, 0.3333, 0.5214], ["N", 0.3333, 0.6667, 0.5214], ["N", 0.3333, 0.1667, 0.5214], ["N", 0.5, 0.5, 0.5214], ["N", 0.6667, 0.8333, 0.5214], ["N", 0.5, 0.0, 0.5214], ["N", 0.6667, 0.3333, 0.5214], ["N", 0.8333, 0.6667, 0.5214], ["N", 0.8333, 0.1667, 0.5214], ["Ga", 0.0, 0.5, 0.4803], ["Ga", 0.1667, 0.8333, 0.4803], ["Ga", 0.0, 0.0, 0.4803], ["Ga", 0.1667, 0.3333, 0.4803], ["Ga", 0.3333, 0.6667, 0.4803], ["Ga", 0.3333, 0.1667, 0.4803], ["Ga", 0.5, 0.5, 0.4803], ["Ga", 0.6667, 0.8333, 0.4803], ["Ga", 0.5, 0.0, 0.4803], ["Ga", 0.6667, 0.3333, 0.4803], ["Ga", 0.8333, 0.6667, 0.4803], ["Ga", 0.8333, 0.1667, 0.4803], ["N", 0.1667, 0.6667, 0.4668], ["N", 0.3333, 1.0, 0.4668], ["N", 0.1667, 0.1667, 0.4668], ["N", 0.3333, 0.5, 0.4668], ["N", 0.5, 0.8333, 0.4668], ["N", 0.5, 0.3333, 0.4668], ["N", 0.6667, 0.6667, 0.4668], ["N", 0.8333, 1.0, 0.4668], ["N", 0.6667, 0.1667, 0.4668], ["N", 0.8333, 0.5, 0.4668], ["N", 0.0, 0.8333, 0.4668], ["N", 1.0, 0.3333, 0.4668], ["Ga", 0.1667, 0.6667, 0.4257], ["Ga", 0.3333, 1.0, 0.4257], ["Ga", 0.1667, 0.1667, 0.4257], ["Ga", 0.3333, 0.5, 0.4257], ["Ga", 0.5, 0.8333, 0.4257], ["Ga", 0.5, 0.3333, 0.4257], ["Ga", 0.6667, 0.6667, 0.4257], ["Ga", 0.8333, 1.0, 0.4257], ["Ga", 0.6667, 0.1667, 0.4257], ["Ga", 0.8333, 0.5, 0.4257], ["Ga", 0.0, 0.8333, 0.4257], ["Ga", 1.0, 0.3333, 0.4257], ["N", 0.0, 0.5, 0.4123], ["N", 0.1667, 0.8333, 0.4123], ["N", 0.0, 0.0, 0.4123], ["N", 0.1667, 0.3333, 0.4123], ["N", 0.3333, 0.6667, 0.4123], ["N", 0.3333, 0.1667, 0.4123], ["N", 0.5, 0.5, 0.4123], ["N", 0.6667, 0.8333, 0.4123], ["N", 0.5, 0.0, 0.4123], ["N", 0.6667, 0.3333, 0.4123], ["N", 0.8333, 0.6667, 0.4123], ["N", 0.8333, 0.1667, 0.4123], ["Ga", 0.0, 0.5, 0.3712], ["Ga", 0.1667, 0.8333, 0.3712], ["Ga", 0.0, 0.0, 0.3712], ["Ga", 0.1667, 0.3333, 0.3712], ["Ga", 0.3333, 0.6667, 0.3712], ["Ga", 0.3333, 0.1667, 0.3712], ["Ga", 0.5, 0.5, 0.3712], ["Ga", 0.6667, 0.8333, 0.3712], ["Ga", 0.5, 0.0, 0.3712], ["Ga", 0.6667, 0.3333, 0.3712], ["Ga", 0.8333, 0.6667, 0.3712], ["Ga", 0.8333, 0.1667, 0.3712], ["N", 0.1667, 0.6667, 0.3577], ["N", 0.3333, 1.0, 0.3577], ["N", 0.1667, 0.1667, 0.3577], ["N", 0.3333, 0.5, 0.3577], ["N", 0.5, 0.8333, 0.3577], ["N", 0.5, 0.3333, 0.3577], ["N", 0.6667, 0.6667, 0.3577], ["N", 0.8333, 1.0, 0.3577], ["N", 0.6667, 0.1667, 0.3577], ["N", 0.8333, 0.5, 0.3577], ["N", 0.0, 0.8333, 0.3577], ["N", 1.0, 0.3333, 0.3577], ["H", 0.3333, 1.0, 0.3363], ["H", 0.1667, 0.1667, 0.3363], ["H", 0.3333, 0.5, 0.3363], ["H", 0.5, 0.8333, 0.3363], ["H", 0.6667, 0.6667, 0.3363], ["H", 0.6667, 0.1667, 0.3363], ["H", 0.8333, 0.5, 0.3363], ["H", 0.0, 0.8333, 0.3363], ["H", 1.0, 0.3333, 0.3363], ["Ga", 0.0018, 0.5001, 0.0009], ["Ga", 0.169, 0.8269, 0.9976], ["Ga", 0.0071, 0.0006, 0.0028], ["Ga", 0.1669, 0.3295, 0.0016], ["Ga", 0.3331, 0.6618, 0.0029], ["Ga", 0.3375, 0.167, 0.9982], ["Ga", 0.5026, 0.4989, 0.0007], ["Ga", 0.6593, 0.8426, 0.0014], ["Ga", 0.5116, 0.9886, 0.0005], ["Ga", 0.6723, 0.3346, 0.9982], ["Ga", 0.8328, 0.6661, 0.0007], ["Ga", 0.835, 0.1673, 0.9996], ["N", 0.1657, 0.6651, 0.0142], ["N", 0.3395, 0.9961, 0.0096], ["N", 0.1724, 0.1656, 0.0147], ["N", 0.3344, 0.4944, 0.014], ["N", 0.4926, 0.8234, 0.0179], ["N", 0.5055, 0.3322, 0.013], ["N", 0.6674, 0.6734, 0.012], ["N", 0.8375, 0.0012, 0.0131], ["N", 0.6685, 0.1666, 0.0127], ["N", 0.835, 0.5016, 0.0136], ["N", 0.004, 0.8305, 0.0129], ["N", 0.0006, 0.3324, 0.0138], ["Ga", 0.1664, 0.667, 0.0548], ["Ga", 0.334, 0.9993, 0.0531], ["Ga", 0.1683, 0.1672, 0.0551], ["Ga", 0.3338, 0.4994, 0.055], ["Ga", 0.4991, 0.8325, 0.0569], ["Ga", 0.5009, 0.3326, 0.054], ["Ga", 0.6665, 0.6678, 0.0542], ["Ga", 0.8338, 0.0006, 0.0547], ["Ga", 0.667, 0.1673, 0.0542], ["Ga", 0.8333, 0.4997, 0.0546], ["Ga", 0.001, 0.8323, 0.0544], ["Ga", 0.0001, 0.3333, 0.0547], ["N", 0.0, 0.5, 0.068], ["N", 0.1667, 0.8333, 0.068], ["N", 0.0, 0.0, 0.068], ["N", 0.1667, 0.3333, 0.068], ["N", 0.3333, 0.6667, 0.068], ["N", 0.3333, 0.1667, 0.068], ["N", 0.5, 0.5, 0.068], ["N", 0.6667, 0.8333, 0.068], ["N", 0.5, 0.0, 0.068], ["N", 0.6667, 0.3333, 0.068], ["N", 0.8333, 0.6667, 0.068], ["N", 0.8333, 0.1667, 0.068], ["Ga", 0.0, 0.5, 0.1091], ["Ga", 0.1667, 0.8333, 0.1091], ["Ga", 0.0, 0.0, 0.1091], ["Ga", 0.1667, 0.3333, 0.1091], ["Ga", 0.3333, 0.6667, 0.1091], ["Ga", 0.3333, 0.1667, 0.1091], ["Ga", 0.5, 0.5, 0.1091], ["Ga", 0.6667, 0.8333, 0.1091], ["Ga", 0.5, 0.0, 0.1091], ["Ga", 0.6667, 0.3333, 0.1091], ["Ga", 0.8333, 0.6667, 0.1091], ["Ga", 0.8333, 0.1667, 0.1091], ["N", 0.1667, 0.6667, 0.1226], ["N", 0.3333, 1.0, 0.1226], ["N", 0.1667, 0.1667, 0.1226], ["N", 0.3333, 0.5, 0.1226], ["N", 0.5, 0.8333, 0.1226], ["N", 0.5, 0.3333, 0.1226], ["N", 0.6667, 0.6667, 0.1226], ["N", 0.8333, 1.0, 0.1226], ["N", 0.6667, 0.1667, 0.1226], ["N", 0.8333, 0.5, 0.1226], ["N", 0.0, 0.8333, 0.1226], ["N", 1.0, 0.3333, 0.1226], ["Ga", 0.1667, 0.6667, 0.1637], ["Ga", 0.3333, 1.0, 0.1637], ["Ga", 0.1667, 0.1667, 0.1637], ["Ga", 0.3333, 0.5, 0.1637], ["Ga", 0.5, 0.8333, 0.1637], ["Ga", 0.5, 0.3333, 0.1637], ["Ga", 0.6667, 0.6667, 0.1637], ["Ga", 0.8333, 1.0, 0.1637], ["Ga", 0.6667, 0.1667, 0.1637], ["Ga", 0.8333, 0.5, 0.1637], ["Ga", 0.0, 0.8333, 0.1637], ["Ga", 1.0, 0.3333, 0.1637], ["N", 0.0, 0.5, 0.1771], ["N", 0.1667, 0.8333, 0.1771], ["N", 0.0, 0.0, 0.1771], ["N", 0.1667, 0.3333, 0.1771], ["N", 0.3333, 0.6667, 0.1771], ["N", 0.3333, 0.1667, 0.1771], ["N", 0.5, 0.5, 0.1771], ["N", 0.6667, 0.8333, 0.1771], ["N", 0.5, 0.0, 0.1771], ["N", 0.6667, 0.3333, 0.1771], ["N", 0.8333, 0.6667, 0.1771], ["N", 0.8333, 0.1667, 0.1771], ["Ga", 0.0, 0.5, 0.2182], ["Ga", 0.1667, 0.8333, 0.2182], ["Ga", 0.0, 0.0, 0.2182], ["Ga", 0.1667, 0.3333, 0.2182], ["Ga", 0.3333, 0.6667, 0.2182], ["Ga", 0.3333, 0.1667, 0.2182], ["Ga", 0.5, 0.5, 0.2182], ["Ga", 0.6667, 0.8333, 0.2182], ["Ga", 0.5, 0.0, 0.2182], ["Ga", 0.6667, 0.3333, 0.2182], ["Ga", 0.8333, 0.6667, 0.2182], ["Ga", 0.8333, 0.1667, 0.2182], ["N", 0.1667, 0.6667, 0.2317], ["N", 0.3333, 1.0, 0.2317], ["N", 0.1667, 0.1667, 0.2317], ["N", 0.3333, 0.5, 0.2317], ["N", 0.5, 0.8333, 0.2317], ["N", 0.5, 0.3333, 0.2317], ["N", 0.6667, 0.6667, 0.2317], ["N", 0.8333, 1.0, 0.2317], ["N", 0.6667, 0.1667, 0.2317], ["N", 0.8333, 0.5, 0.2317], ["N", 0.0, 0.8333, 0.2317], ["N", 1.0, 0.3333, 0.2317], ["H", 0.3333, 1.0, 0.2531], ["H", 0.1667, 0.1667, 0.2531], ["H", 0.3333, 0.5, 0.2531], ["H", 0.5, 0.8333, 0.2531], ["H", 0.6667, 0.6667, 0.2531], ["H", 0.6667, 0.1667, 0.2531], ["H", 0.8333, 0.5, 0.2531], ["H", 0.0, 0.8333, 0.2531], ["H", 1.0, 0.3333, 0.2531], ["O", 0.1735, 0.5141, 0.6805], ["O", 0.4658, 0.1871, 0.7377], ["O", 0.3157, 0.453, 0.8615], ["Hf", 0.7873, 0.8277, 0.8864], ["O", 0.5603, 0.3376, 0.8484], ["Lu", 0.5504, 0.5017, 0.8297], ["O", 0.0204, 0.5074, 0.9618], ["O", 0.3084, 0.8054, 0.9104], ["Hf", 0.6681, 0.5096, 0.9344], ["O", 0.6722, 0.9366, 0.7008], ["O", 0.5872, 0.0929, 0.9105], ["O", 0.0171, 0.1961, 0.8049], ["Hf", 0.9875, 0.832, 0.9411], ["O", 0.8571, 0.1879, 0.96], ["Hf", 0.0244, 0.381, 0.7093], ["O", 0.8663, 0.404, 0.6945], ["Hf", 0.4538, 0.0427, 0.7699], ["O", 0.6015, 0.8569, 0.8982], ["Lu", 0.2586, 0.7158, 0.7109], ["O", 0.8599, 0.9876, 0.8618], ["Lu", 0.5689, 0.8838, 0.6574], ["O", 0.3909, 0.8689, 0.6804], ["O", 0.0621, 0.5043, 0.9095], ["O", 0.8725, 0.6867, 0.6294], ["O", 0.4938, 0.3571, 0.9132], ["O", 0.3392, 0.6783, 0.9654], ["O", 0.4153, 0.768, 0.8561], ["Lu", 0.3509, 0.9998, 0.6504], ["O", 0.4916, 0.2125, 0.7931], ["O", 0.6512, 0.6496, 0.9124], ["O", 0.1586, 0.0585, 0.746], ["O", 0.951, 0.6861, 0.7435], ["O", 0.3113, 0.6553, 0.628], ["Lu", 0.8008, 0.7056, 0.7675], ["Hf", 0.5018, 0.3289, 0.6538], ["Hf", 0.8747, 0.0334, 0.7082], ["O", 0.9476, 0.8012, 0.9017], ["O", 0.5034, 0.4875, 0.6277], ["O", 0.5105, 0.489, 0.9617], ["Hf", 0.4574, 0.9175, 0.8848], ["O", 0.176, 0.328, 0.6264], ["Lu", 0.327, 0.4987, 0.6508], ["O", 0.3545, 0.3523, 0.6789], ["O", 0.549, 0.0097, 0.8055], ["O", 0.6456, 0.677, 0.8578], ["Lu", 0.129, 0.8625, 0.7609], ["Lu", 0.8727, 0.1503, 0.8398], ["O", 0.9774, 0.8785, 0.7862], ["Hf", 0.5503, 0.1616, 0.8299], ["Lu", 0.5985, 0.8483, 0.7454], ["Lu", 0.842, 0.5912, 0.7048], ["O", 0.6122, 0.9391, 0.9728], ["O", 0.8399, 0.7639, 0.6834], ["Hf", 0.0221, 0.8618, 0.6612], ["Hf", 0.0073, 0.1503, 0.9388], ["O", 0.0311, 0.0049, 0.9636], ["O", 0.6438, 0.4889, 0.6782], ["Hf", 0.8825, 0.3729, 0.9339], ["Lu", 0.6866, 0.0027, 0.9324], ["O", 0.7192, 0.2048, 0.8507], ["Hf", 0.8037, 0.2829, 0.6546], ["Lu", 0.497, 0.5342, 0.7069], ["O", 0.606, 0.0392, 0.7476], ["Lu", 0.3177, 0.5378, 0.7638], ["Lu", 0.0139, 0.1538, 0.6453], ["Lu", 0.5251, 0.0599, 0.7073], ["O", 0.1396, 0.525, 0.7375], ["O", 0.0518, 0.6985, 0.6828], ["O", 0.3605, 0.1743, 0.6273], ["O", 0.1639, 0.8325, 0.6301], ["O", 0.7159, 0.3655, 0.9603], ["O", 0.9823, 0.2034, 0.7329], ["O", 0.6836, 0.8345, 0.6277], ["O", 0.6652, 0.3232, 0.631], ["O", 0.8432, 0.1653, 0.6268], ["Hf", 0.2062, 0.6519, 0.9371], ["O", 0.8189, 0.912, 0.7455], ["O", 0.9323, 0.2417, 0.9111], ["O", 0.286, 0.8841, 0.7902], ["O", 0.3569, 0.3859, 0.7378], ["O", 0.9316, 0.2184, 0.6796], ["O", 0.9638, 0.4551, 0.6288], ["O", 0.2, 0.9835, 0.6815], ["O", 0.3248, 0.9004, 0.7355], ["O", 0.2272, 0.5641, 0.8021], ["O", 0.3063, 0.5196, 0.9173], ["O", 0.0148, 0.9817, 0.6272], ["Lu", 0.5081, 0.3773, 0.7659], ["O", 0.4309, 0.0571, 0.8624], ["Lu", 0.691, 0.6679, 0.6492], ["Lu", 0.1955, 0.386, 0.8224], ["O", 0.7714, 0.4322, 0.9093], ["O", 0.5124, 0.6641, 0.6712], ["O", 0.1374, 0.7949, 0.9572], ["O", 0.3323, 0.1937, 0.9606], ["O", 0.4897, 0.9641, 0.6256], ["Lu", 0.1216, 0.6314, 0.6478], ["Hf", 0.137, 0.3846, 0.8911], ["Hf", 0.3392, 0.3444, 0.9387], ["O", 0.6577, 0.5613, 0.7354], ["O", 0.1668, 0.2328, 0.9108], ["O", 0.4575, 0.1768, 0.6813], ["O", 0.6497, 0.1148, 0.67], ["O", 0.6706, 0.5383, 0.7938], ["O", 0.3777, 0.4169, 0.7974], ["Lu", 0.3805, 0.7777, 0.812], ["O", 0.4236, 0.672, 0.7262], ["O", 0.005, 0.0308, 0.6811], ["Lu", 0.0049, 0.0694, 0.7705], ["O", 0.4935, 0.7313, 0.7813], ["Lu", 0.2912, 0.1685, 0.7108], ["Lu", 0.47, 0.6332, 0.885], ["Lu", 0.5914, 0.2658, 0.8884], ["O", 0.8545, 0.9565, 0.925], ["O", 0.8288, 0.6728, 0.9604], ["O", 0.1597, 0.3119, 0.9627], ["O", 0.0393, 0.3332, 0.8549]]}, "structure_after_r2scan": {"lattice_angstrom": [[9.567, 5.524, 0.0], [-9.567, 5.524, 0.0], [0.0, 0.0, 47.605]], "sites_fractional": [["Ga", 0.9908, 0.4897, 0.5892], ["Ga", 0.165, 0.8351, 0.5898], ["Ga", 0.0005, 0.9955, 0.5887], ["Ga", 0.1684, 0.3347, 0.5875], ["Ga", 0.3305, 0.6692, 0.5893], ["Ga", 0.3341, 0.1684, 0.5889], ["Ga", 0.5006, 0.5003, 0.5881], ["Ga", 0.6683, 0.835, 0.5893], ["Ga", 0.4999, 0.9964, 0.5884], ["Ga", 0.6644, 0.3326, 0.5909], ["Ga", 0.8406, 0.669, 0.5911], ["Ga", 0.8317, 0.1647, 0.5883], ["N", 0.1592, 0.6638, 0.5768], ["N", 0.3322, 0.9993, 0.576], ["N", 0.1667, 0.1656, 0.5756], ["N", 0.3349, 0.5033, 0.5756], ["N", 0.4997, 0.8297, 0.5751], ["N", 0.5013, 0.3341, 0.5757], ["N", 0.6708, 0.6671, 0.5768], ["N", 0.8353, 0.0001, 0.5756], ["N", 0.6659, 0.1676, 0.5762], ["N", 0.8294, 0.498, 0.5764], ["N", 0.0012, 0.8325, 0.5752], ["N", 0.9994, 0.3309, 0.575], ["Ga", 0.1654, 0.6664, 0.5354], ["Ga", 0.3328, 0.9996, 0.535], ["Ga", 0.1667, 0.1662, 0.5348], ["Ga", 0.3339, 0.5009, 0.5347], ["Ga", 0.5001, 0.8326, 0.5347], ["Ga", 0.5007, 0.3333, 0.5349], ["Ga", 0.668, 0.6671, 0.5355], ["Ga", 0.8337, 1.0, 0.5348], ["Ga", 0.6665, 0.1673, 0.5351], ["Ga", 0.8324, 0.4999, 0.5354], ["Ga", 0.0, 0.8328, 0.5347], ["Ga", 0.9999, 0.3333, 0.5345], ["N", 0.0, 0.5, 0.5214], ["N", 0.1667, 0.8333, 0.5214], ["N", 0.0, 0.0, 0.5214], ["N", 0.1667, 0.3333, 0.5214], ["N", 0.3333, 0.6667, 0.5214], ["N", 0.3333, 0.1667, 0.5214], ["N", 0.5, 0.5, 0.5214], ["N", 0.6667, 0.8333, 0.5214], ["N", 0.5, 0.0, 0.5214], ["N", 0.6667, 0.3333, 0.5214], ["N", 0.8333, 0.6667, 0.5214], ["N", 0.8333, 0.1667, 0.5214], ["Ga", 0.0, 0.5, 0.4803], ["Ga", 0.1667, 0.8333, 0.4803], ["Ga", 0.0, 0.0, 0.4803], ["Ga", 0.1667, 0.3333, 0.4803], ["Ga", 0.3333, 0.6667, 0.4803], ["Ga", 0.3333, 0.1667, 0.4803], ["Ga", 0.5, 0.5, 0.4803], ["Ga", 0.6667, 0.8333, 0.4803], ["Ga", 0.5, 0.0, 0.4803], ["Ga", 0.6667, 0.3333, 0.4803], ["Ga", 0.8333, 0.6667, 0.4803], ["Ga", 0.8333, 0.1667, 0.4803], ["N", 0.1667, 0.6667, 0.4668], ["N", 0.3333, 1.0, 0.4668], ["N", 0.1667, 0.1667, 0.4668], ["N", 0.3333, 0.5, 0.4668], ["N", 0.5, 0.8333, 0.4668], ["N", 0.5, 0.3333, 0.4668], ["N", 0.6667, 0.6667, 0.4668], ["N", 0.8333, 1.0, 0.4668], ["N", 0.6667, 0.1667, 0.4668], ["N", 0.8333, 0.5, 0.4668], ["N", 0.0, 0.8333, 0.4668], ["N", 1.0, 0.3333, 0.4668], ["Ga", 0.1667, 0.6667, 0.4257], ["Ga", 0.3333, 1.0, 0.4257], ["Ga", 0.1667, 0.1667, 0.4257], ["Ga", 0.3333, 0.5, 0.4257], ["Ga", 0.5, 0.8333, 0.4257], ["Ga", 0.5, 0.3333, 0.4257], ["Ga", 0.6667, 0.6667, 0.4257], ["Ga", 0.8333, 1.0, 0.4257], ["Ga", 0.6667, 0.1667, 0.4257], ["Ga", 0.8333, 0.5, 0.4257], ["Ga", 0.0, 0.8333, 0.4257], ["Ga", 1.0, 0.3333, 0.4257], ["N", 0.0, 0.5, 0.4123], ["N", 0.1667, 0.8333, 0.4123], ["N", 0.0, 0.0, 0.4123], ["N", 0.1667, 0.3333, 0.4123], ["N", 0.3333, 0.6667, 0.4123], ["N", 0.3333, 0.1667, 0.4123], ["N", 0.5, 0.5, 0.4123], ["N", 0.6667, 0.8333, 0.4123], ["N", 0.5, 0.0, 0.4123], ["N", 0.6667, 0.3333, 0.4123], ["N", 0.8333, 0.6667, 0.4123], ["N", 0.8333, 0.1667, 0.4123], ["Ga", 0.0, 0.5, 0.3712], ["Ga", 0.1667, 0.8333, 0.3712], ["Ga", 0.0, 0.0, 0.3712], ["Ga", 0.1667, 0.3333, 0.3712], ["Ga", 0.3333, 0.6667, 0.3712], ["Ga", 0.3333, 0.1667, 0.3712], ["Ga", 0.5, 0.5, 0.3712], ["Ga", 0.6667, 0.8333, 0.3712], ["Ga", 0.5, 0.0, 0.3712], ["Ga", 0.6667, 0.3333, 0.3712], ["Ga", 0.8333, 0.6667, 0.3712], ["Ga", 0.8333, 0.1667, 0.3712], ["N", 0.1667, 0.6667, 0.3577], ["N", 0.3333, 1.0, 0.3577], ["N", 0.1667, 0.1667, 0.3577], ["N", 0.3333, 0.5, 0.3577], ["N", 0.5, 0.8333, 0.3577], ["N", 0.5, 0.3333, 0.3577], ["N", 0.6667, 0.6667, 0.3577], ["N", 0.8333, 1.0, 0.3577], ["N", 0.6667, 0.1667, 0.3577], ["N", 0.8333, 0.5, 0.3577], ["N", 0.0, 0.8333, 0.3577], ["N", 1.0, 0.3333, 0.3577], ["H", 0.3333, 1.0, 0.3363], ["H", 0.1667, 0.1667, 0.3363], ["H", 0.3333, 0.5, 0.3363], ["H", 0.5, 0.8333, 0.3363], ["H", 0.6667, 0.6667, 0.3363], ["H", 0.6667, 0.1667, 0.3363], ["H", 0.8333, 0.5, 0.3363], ["H", 0.0, 0.8333, 0.3363], ["H", 1.0, 0.3333, 0.3363], ["Ga", 0.0009, 0.5026, 0.0007], ["Ga", 0.1661, 0.8286, 0.997], ["Ga", 0.0056, 0.0033, 0.0026], ["Ga", 0.1652, 0.3316, 0.0016], ["Ga", 0.3318, 0.6652, 0.0027], ["Ga", 0.3357, 0.1691, 0.9979], ["Ga", 0.5004, 0.501, 0.0006], ["Ga", 0.6578, 0.8446, 0.0008], ["Ga", 0.5093, 0.9902, 0.0002], ["Ga", 0.6706, 0.3373, 0.9982], ["Ga", 0.8312, 0.6686, 0.0004], ["Ga", 0.8332, 0.1698, 0.9997], ["N", 0.1644, 0.6678, 0.0142], ["N", 0.3374, 0.9977, 0.0095], ["N", 0.1712, 0.1678, 0.0147], ["N", 0.3329, 0.4972, 0.0139], ["N", 0.4925, 0.8261, 0.0178], ["N", 0.5037, 0.3344, 0.0129], ["N", 0.6658, 0.675, 0.0121], ["N", 0.8357, 0.0032, 0.0131], ["N", 0.6665, 0.1685, 0.0127], ["N", 0.8342, 0.5042, 0.0135], ["N", 0.0022, 0.8328, 0.0129], ["N", 0.9994, 0.3349, 0.0139], ["Ga", 0.1662, 0.6673, 0.0546], ["Ga", 0.3338, 0.9994, 0.0529], ["Ga", 0.1682, 0.1674, 0.055], ["Ga", 0.3335, 0.4996, 0.0548], ["Ga", 0.4991, 0.8326, 0.0567], ["Ga", 0.5007, 0.3328, 0.0539], ["Ga", 0.6664, 0.6681, 0.054], ["Ga", 0.8335, 0.0007, 0.0545], ["Ga", 0.6666, 0.1675, 0.054], ["Ga", 0.8332, 0.5001, 0.0544], ["Ga", 0.0008, 0.8326, 0.0543], ["Ga", 0.9999, 0.3336, 0.0546], ["N", 0.0, 0.5, 0.068], ["N", 0.1667, 0.8333, 0.068], ["N", 0.0, 0.0, 0.068], ["N", 0.1667, 0.3333, 0.068], ["N", 0.3333, 0.6667, 0.068], ["N", 0.3333, 0.1667, 0.068], ["N", 0.5, 0.5, 0.068], ["N", 0.6667, 0.8333, 0.068], ["N", 0.5, 0.0, 0.068], ["N", 0.6667, 0.3333, 0.068], ["N", 0.8333, 0.6667, 0.068], ["N", 0.8333, 0.1667, 0.068], ["Ga", 0.0, 0.5, 0.1091], ["Ga", 0.1667, 0.8333, 0.1091], ["Ga", 0.0, 0.0, 0.1091], ["Ga", 0.1667, 0.3333, 0.1091], ["Ga", 0.3333, 0.6667, 0.1091], ["Ga", 0.3333, 0.1667, 0.1091], ["Ga", 0.5, 0.5, 0.1091], ["Ga", 0.6667, 0.8333, 0.1091], ["Ga", 0.5, 0.0, 0.1091], ["Ga", 0.6667, 0.3333, 0.1091], ["Ga", 0.8333, 0.6667, 0.1091], ["Ga", 0.8333, 0.1667, 0.1091], ["N", 0.1667, 0.6667, 0.1226], ["N", 0.3333, 1.0, 0.1226], ["N", 0.1667, 0.1667, 0.1226], ["N", 0.3333, 0.5, 0.1226], ["N", 0.5, 0.8333, 0.1226], ["N", 0.5, 0.3333, 0.1226], ["N", 0.6667, 0.6667, 0.1226], ["N", 0.8333, 1.0, 0.1226], ["N", 0.6667, 0.1667, 0.1226], ["N", 0.8333, 0.5, 0.1226], ["N", 0.0, 0.8333, 0.1226], ["N", 1.0, 0.3333, 0.1226], ["Ga", 0.1667, 0.6667, 0.1637], ["Ga", 0.3333, 1.0, 0.1637], ["Ga", 0.1667, 0.1667, 0.1637], ["Ga", 0.3333, 0.5, 0.1637], ["Ga", 0.5, 0.8333, 0.1637], ["Ga", 0.5, 0.3333, 0.1637], ["Ga", 0.6667, 0.6667, 0.1637], ["Ga", 0.8333, 1.0, 0.1637], ["Ga", 0.6667, 0.1667, 0.1637], ["Ga", 0.8333, 0.5, 0.1637], ["Ga", 0.0, 0.8333, 0.1637], ["Ga", 1.0, 0.3333, 0.1637], ["N", 0.0, 0.5, 0.1771], ["N", 0.1667, 0.8333, 0.1771], ["N", 0.0, 0.0, 0.1771], ["N", 0.1667, 0.3333, 0.1771], ["N", 0.3333, 0.6667, 0.1771], ["N", 0.3333, 0.1667, 0.1771], ["N", 0.5, 0.5, 0.1771], ["N", 0.6667, 0.8333, 0.1771], ["N", 0.5, 0.0, 0.1771], ["N", 0.6667, 0.3333, 0.1771], ["N", 0.8333, 0.6667, 0.1771], ["N", 0.8333, 0.1667, 0.1771], ["Ga", 0.0, 0.5, 0.2182], ["Ga", 0.1667, 0.8333, 0.2182], ["Ga", 0.0, 0.0, 0.2182], ["Ga", 0.1667, 0.3333, 0.2182], ["Ga", 0.3333, 0.6667, 0.2182], ["Ga", 0.3333, 0.1667, 0.2182], ["Ga", 0.5, 0.5, 0.2182], ["Ga", 0.6667, 0.8333, 0.2182], ["Ga", 0.5, 0.0, 0.2182], ["Ga", 0.6667, 0.3333, 0.2182], ["Ga", 0.8333, 0.6667, 0.2182], ["Ga", 0.8333, 0.1667, 0.2182], ["N", 0.1667, 0.6667, 0.2317], ["N", 0.3333, 1.0, 0.2317], ["N", 0.1667, 0.1667, 0.2317], ["N", 0.3333, 0.5, 0.2317], ["N", 0.5, 0.8333, 0.2317], ["N", 0.5, 0.3333, 0.2317], ["N", 0.6667, 0.6667, 0.2317], ["N", 0.8333, 1.0, 0.2317], ["N", 0.6667, 0.1667, 0.2317], ["N", 0.8333, 0.5, 0.2317], ["N", 0.0, 0.8333, 0.2317], ["N", 1.0, 0.3333, 0.2317], ["H", 0.3333, 1.0, 0.2531], ["H", 0.1667, 0.1667, 0.2531], ["H", 0.3333, 0.5, 0.2531], ["H", 0.5, 0.8333, 0.2531], ["H", 0.6667, 0.6667, 0.2531], ["H", 0.6667, 0.1667, 0.2531], ["H", 0.8333, 0.5, 0.2531], ["H", 0.0, 0.8333, 0.2531], ["H", 1.0, 0.3333, 0.2531], ["O", 0.1654, 0.5215, 0.6802], ["O", 0.4561, 0.1959, 0.7379], ["O", 0.3035, 0.4629, 0.8616], ["Hf", 0.7802, 0.8324, 0.8862], ["O", 0.5494, 0.346, 0.8486], ["Lu", 0.5373, 0.509, 0.8297], ["O", 0.0178, 0.5108, 0.9619], ["O", 0.3015, 0.8126, 0.9109], ["Hf", 0.6632, 0.5195, 0.934], ["O", 0.6708, 0.9507, 0.701], ["O", 0.5843, 0.103, 0.9104], ["O", 0.0029, 0.204, 0.8053], ["Hf", 0.9819, 0.8378, 0.9406], ["O", 0.8536, 0.1925, 0.9604], ["Hf", 0.0163, 0.3905, 0.7094], ["O", 0.8595, 0.4138, 0.6939], ["Hf", 0.4407, 0.0499, 0.7699], ["O", 0.5952, 0.8666, 0.8976], ["Lu", 0.2496, 0.7275, 0.7106], ["O", 0.8501, 0.9936, 0.862], ["Lu", 0.5682, 0.894, 0.6581], ["O", 0.3893, 0.879, 0.6809], ["O", 0.0532, 0.5095, 0.9092], ["O", 0.8674, 0.6906, 0.6295], ["O", 0.4896, 0.3635, 0.9132], ["O", 0.3361, 0.6884, 0.9655], ["O", 0.4058, 0.7784, 0.8565], ["Lu", 0.3487, 0.0068, 0.6503], ["O", 0.4759, 0.2186, 0.7934], ["O", 0.6412, 0.6578, 0.9128], ["O", 0.1459, 0.065, 0.7454], ["O", 0.9381, 0.6918, 0.744], ["O", 0.3, 0.6597, 0.6275], ["Lu", 0.7894, 0.7136, 0.7682], ["Hf", 0.4958, 0.3368, 0.654], ["Hf", 0.8722, 0.0437, 0.7085], ["O", 0.9376, 0.8005, 0.9016], ["O", 0.4988, 0.4955, 0.6276], ["O", 0.5038, 0.4932, 0.9617], ["Hf", 0.4488, 0.9275, 0.8852], ["O", 0.1745, 0.337, 0.626], ["Lu", 0.321, 0.5087, 0.6511], ["O", 0.3457, 0.3593, 0.6787], ["O", 0.5346, 0.0173, 0.8059], ["O", 0.635, 0.6829, 0.8581], ["Lu", 0.1162, 0.8687, 0.7609], ["Lu", 0.8577, 0.1559, 0.8399], ["O", 0.968, 0.8877, 0.7866], ["Hf", 0.5333, 0.1676, 0.8302], ["Lu", 0.5912, 0.8581, 0.7452], ["Lu", 0.834, 0.6001, 0.705], ["O", 0.6101, 0.942, 0.9723], ["O", 0.8359, 0.7756, 0.6834], ["Hf", 0.0192, 0.8724, 0.6617], ["Hf", 0.0025, 0.1561, 0.9389], ["O", 0.0252, 0.0097, 0.9636], ["O", 0.6365, 0.4976, 0.6785], ["Hf", 0.8764, 0.3795, 0.934], ["Lu", 0.6837, 0.0107, 0.9317], ["O", 0.7041, 0.2122, 0.851], ["Hf", 0.7986, 0.2901, 0.6546], ["Lu", 0.4878, 0.542, 0.707], ["O", 0.5952, 0.0473, 0.7484], ["Lu", 0.3083, 0.548, 0.7635], ["Lu", 0.0139, 0.1651, 0.6459], ["Lu", 0.5204, 0.0708, 0.7075], ["O", 0.131, 0.5356, 0.7373], ["O", 0.0453, 0.7072, 0.683], ["O", 0.3581, 0.1811, 0.6272], ["O", 0.1602, 0.8401, 0.6298], ["O", 0.7117, 0.3712, 0.9604], ["O", 0.9734, 0.2138, 0.7333], ["O", 0.6778, 0.84, 0.6275], ["O", 0.66, 0.3302, 0.6309], ["O", 0.839, 0.1695, 0.6272], ["Hf", 0.203, 0.654, 0.9366], ["O", 0.8108, 0.9213, 0.746], ["O", 0.9235, 0.2455, 0.9115], ["O", 0.2729, 0.8913, 0.7905], ["O", 0.3459, 0.3949, 0.7378], ["O", 0.9263, 0.2271, 0.6798], ["O", 0.9577, 0.4584, 0.6282], ["O", 0.1977, 0.9899, 0.6813], ["O", 0.3126, 0.9103, 0.7355], ["O", 0.2159, 0.5736, 0.8017], ["O", 0.2973, 0.5276, 0.9176], ["O", 0.0104, 0.9903, 0.6275], ["Lu", 0.4957, 0.3842, 0.7661], ["O", 0.4177, 0.0642, 0.8632], ["Lu", 0.6867, 0.6754, 0.6495], ["Lu", 0.1823, 0.3948, 0.8223], ["O", 0.7682, 0.4438, 0.9096], ["O", 0.5079, 0.6741, 0.6711], ["O", 0.129, 0.798, 0.9572], ["O", 0.3288, 0.1961, 0.9605], ["O", 0.4871, 0.9698, 0.6256], ["Lu", 0.1105, 0.6363, 0.6476], ["Hf", 0.1283, 0.3902, 0.891], ["Hf", 0.3348, 0.3462, 0.9385], ["O", 0.6484, 0.572, 0.7356], ["O", 0.1612, 0.2398, 0.9109], ["O", 0.4516, 0.1859, 0.6815], ["O", 0.6429, 0.1241, 0.6698], ["O", 0.658, 0.5438, 0.794], ["O", 0.3641, 0.4242, 0.7975], ["Lu", 0.3694, 0.7866, 0.8122], ["O", 0.4152, 0.6828, 0.7259], ["O", 0.0081, 0.0445, 0.6822], ["Lu", 0.9953, 0.0784, 0.7709], ["O", 0.485, 0.7421, 0.7814], ["Lu", 0.2807, 0.1738, 0.7103], ["Lu", 0.4602, 0.6439, 0.8851], ["Lu", 0.592, 0.2771, 0.8877], ["O", 0.8517, 0.9623, 0.9246], ["O", 0.8238, 0.6788, 0.9604], ["O", 0.1567, 0.3154, 0.9629], ["O", 0.0257, 0.337, 0.8554]]}, "definitions": "The barrier for holes is the channel's valence edge less the insulator's, and that for electrons is the insulator's conduction edge less the channel's. By our own rule, the glass's valence edge passes over one filled level for every 20 anions, which in oxides usually puts it 0.2 to 0.7 eV under the highest, and with nitrogen can put it further. Its conduction edge passes over up to as many empty levels that are spread over fewer than ten atoms.", "run_times": ["r²SCAN and HSE06 on the channel's crystal (4 atoms): 11 s on 16 vCPUs (Intel Xeon).", "melt, quench and vibrations of the glass with PET-MAD, 6 runs (100 atoms): 802 to 2,459 s each on 4 vCPUs (AMD EPYC, Intel Xeon).", "r²SCAN relaxation of the glass in the DFT code, 6 runs (100 atoms): 133 to 965 s each on 16 vCPUs (AMD EPYC, Intel Xeon).", "levels of the glass in the DFT code, once with HSE06 and twice with dielectric-dependent PBE0, 6 runs (100 atoms): 491 to 914 s each on 16 vCPUs (AMD EPYC).", "melt and quench of the insulator on the channel with PET-MAD, 10 runs (285 atoms): 1,176 to 3,725 s each on 16 vCPUs (AMD EPYC, Intel Xeon).", "r²SCAN relaxation of the stack in the DFT code, 10 runs (375 atoms): 430 to 641 s each on 16 vCPUs (AMD EPYC, Intel Xeon)."]}